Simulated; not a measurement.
{"formula": "ScHfPd2Al4", "space_group": "Amm2", "property": "orbital make-up of the electronic states", "method": {"name": "r²SCAN, with Löwdin's projections of the states", "program": "our DFT code", "known_error": "In our tests on 61 crystals, our DFT code and VASP agreed within 0.05 eV on a centre and 1 point on a share nine times in ten, but another choice of orbitals often changes a share by 10 to 60% of itself, and typically moves a centre by 0.1 eV, or by 0.3 for an early metal's d and 0.7 for a metal's p."}, "notes": ["Our DFT code projects the states on free atoms' orbitals, made orthogonal by Löwdin's method, and our own script averages over energy, so counts and shares are approximate.", "A shell's centre is the mean energy of the middle 80% of its filled states, over all its element's atoms, and its marks are the means around their 10% and 90% points. Its count includes its share of the bonds, so a formally empty shell has one too.", "Energies are from the Fermi level, and states are counted down to −12 eV, or −17 for Sc 3d, Hf 5d and Al 3p. A shell may have gaps between its marks, so its centre is a mean and needn't be a level. Weight in a distant band can pull a mark far out, and the centre too.", "Densities of states are of both spins, and are converged to about 5%, except beside narrow peaks and in dips. Those at the Fermi level are averaged over about 0.1 eV, so beside a steep edge they take in its tail.", "The rest of the states lies in shells that aren't named, such as most elements' outer s, or in no orbital, as between the atoms. Most metals' empty p shells aren't projected on, so their neighbours' counts and shares take in part of that weight.", "The d shell of Sc is wide enough to take in part of the neighbours' states, so its weight in the filled states and at the Fermi level can be too high.", "These states are calculated without spin–orbit coupling, which would split Hf 5d."], "values": {"filled_shells": {"Sc 3d": {"electrons_per_atom": 1.8, "centre_eV": -1.94, "lower_mark_eV": -5.4, "upper_mark_eV": -0.3}, "Hf 5d": {"electrons_per_atom": 3.0, "centre_eV": -2.25, "lower_mark_eV": -5.9, "upper_mark_eV": -0.4}, "Pd 4d": {"electrons_per_atom": 9.3, "centre_eV": -4.28, "lower_mark_eV": -5.5, "upper_mark_eV": -2.7}, "Al 3p": {"electrons_per_atom": 2.3, "centre_eV": -3.22, "lower_mark_eV": -6.9, "upper_mark_eV": -0.7}}, "states_at_the_fermi_level_per_eV_per_atom": 0.21, "mean_states_per_eV_per_atom_in_ranges_from_the_fermi_level": {"−1.5 to 0 eV": 0.52, "−0.3 to 0 eV": 0.29, "0 to 0.3 eV": 0.21, "0 to 1.5 eV": 0.48}, "shares_at_the_fermi_level_percent": {"Al 3p": 30, "Hf 5d": 28, "Sc 3d": 23, "Pd 4d": 9, "the rest": 10}, "states_at_the_fermi_level_per_eV_per_atom_of_its_element": {"Sc 3d": 0.39, "Hf 5d": 0.48, "Pd 4d": 0.079, "Al 3p": 0.13}}, "structure": {"cell": {"a": 6.592, "b": 4.208, "c": 9.773}, "sites": [["Sc", "2a", 0, 0, 0], ["Hf", "2b", 0.5, 0, 0.1461], ["Pd", "2a", 0, 0, 0.2796], ["Pd", "2b", 0.5, 0, 0.8656], ["Al", "4c", 0.2026, 0, 0.7068], ["Al", "4c", 0.3001, 0, 0.438]], "relaxed_in": "r²SCAN", "starting_structure": "a calculated one from the Open Quantum Materials Database"}, "ground_state": {"method": "r²SCAN", "program": "our DFT code", "energy_above_hull_meV_per_atom": 25, "magnetic_order": "none"}, "notes_on_the_results": {"notes": ["Within 1.5 eV of the Fermi level the density of states, per eV and atom and averaged over about 0.1 eV, is highest (0.76) at +0.95 eV. Within 1.5 eV of the Fermi level it is lowest (0.20) at +0.05 eV."]}, "run_times": {"this_property": ["Our DFT code, r²SCAN single point with density of states (8 atoms, 486 k-points, 2,890-point k-mesh for the density of states): 43 s on 16 vCPUs (AMD EPYC)."]}}